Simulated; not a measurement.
{"formula": "Rb2Cd(SeO3)2", "space_group": "R-3m", "property": "lattice thermal conductivity", "of": {"temperature_K": 300}, "method": {"name": "the phonons' Boltzmann equation with three-phonon, four-phonon and isotope scattering, and wave-like tunnelling between branches, on forces from r²SCAN", "program": "The DFT code, phono3py 4.13 and FourPhonon 1.3, with our own scripts for the force constants", "known_error": "In our test of r²SCAN near 300 K on 7 crystals with such strongly damped phonons, it was typically a factor of 1.4 from the measured value, and mostly too low."}, "notes": ["The conductivity is a mean over directions, for the perfect lattice as it is at 0 K, whether or not that survives to this temperature.", "The force constants were fitted to the forces in 92 randomly displaced supercells, with Born charges found by perturbation theory with r²SCAN.", "The strongest bonds set the cubic forces' share, which says little of a loosely held atom.", "The carriers' medians are weighted by the heat that each mode carries, and that of the free path needn't be the product of the other two. These medians follow whichever modes still carry the heat, so more scattering can raise them.", "Branches are counted from the lowest at each wavevector.", "The phonons' mesh has 729 wavevectors, and a listed mode's share of the heat is that of all its equivalent wavevectors together. The modes nearest Γ also stand for the longer waves that the mesh misses, so their shares, and those of the lowest frequencies, depend on the mesh. The four-phonon rates are sampled at random, so the lifetime and share of a mode that is scattered mostly that way can be far off.", "Tunnelling between branches is in the conductivity, and is left out of the shares of the heat and of the medians.", "Wavevectors q are in the reciprocal axes of the conventional cell.", "The remaining notes are on the crystal's structure and ground state.", "The gap in r²SCAN is typically 20 to 30% too narrow, by our tests."], "caution": "Some of these results are doubtful; see the notes after them.", "values": {"conductivity_W_per_m_K": 1.4, "conductivity_by_axis_W_per_m_K": {"a": 1.6, "b": 1.6, "c": 0.97}, "isotopically_pure_conductivity_W_per_m_K": 1.4, "conductivity_in_100_nm_grains_W_per_m_K": 1.2, "conductivity_by_axis_within_one_100_nm_grain_W_per_m_K": {"a": 1.4, "b": 1.4, "c": 0.81}, "frequency_below_which_heat_is_carried_in_100_nm_grains_cm-1": {"50%": 52, "90%": 204}, "percent_of_heat_by_the_lowest_three_branches_in_100_nm_grains": 61, "lattice_thermal_diffusivity_mm2_per_s": 0.7, "isochoric_heat_capacity_MJ_per_m3_K": 1.98, "heat_carriers": {"median_free_path_nm": 7.9, "median_speed_km_per_s": 2.0, "median_lifetime_ps": 3.8, "percent_of_heat_capacity_that_carries_half_the_heat": 1.4}, "frequency_below_which_heat_is_carried_cm-1": {"50%": 44, "90%": 189}, "percent_of_heat_by_frequency_cm-1": {"0 to 50": 56, "50 to 100": 27, "100 to 150": 6, "150 to 200": 2, "200 to 250": 3, "250 to 300": 0, "300 to 350": 0, "350 to 400": 1, "over 400": 5}, "percent_of_heat_by_branch": {"1": 19, "2": 23, "3": 24, "4": 5, "5": 4, "6": 2, "7 to 33": 23}, "modes_that_carry_the_most_heat": [{"branch": 3, "at": "q = (1/9, 0, 0)", "equivalent_wavevectors": 6, "frequency_cm-1": 34, "speed_km_per_s": 4.4, "lifetime_ps": 12, "percent_of_heat": 7.2}, {"branch": 3, "at": "q = (1/9, 0, 1/3)", "equivalent_wavevectors": 6, "frequency_cm-1": 36, "speed_km_per_s": 4.0, "lifetime_ps": 8.5, "percent_of_heat": 3.4}, {"branch": 2, "at": "q = (1/9, 0, 0)", "equivalent_wavevectors": 6, "frequency_cm-1": 18, "speed_km_per_s": 2.3, "lifetime_ps": 18, "percent_of_heat": 3.1}, {"branch": 3, "at": "q = (0, 1/9, 1/3)", "equivalent_wavevectors": 6, "frequency_cm-1": 38, "speed_km_per_s": 4.1, "lifetime_ps": 6.8, "percent_of_heat": 2.8}, {"branch": 2, "at": "q = (0, 1/9, 1/3)", "equivalent_wavevectors": 6, "frequency_cm-1": 21, "speed_km_per_s": 2.5, "lifetime_ps": 18, "percent_of_heat": 2.7}, {"branch": 1, "at": "q = (1/9, 0, 0)", "equivalent_wavevectors": 6, "frequency_cm-1": 13, "speed_km_per_s": 1.8, "lifetime_ps": 26, "percent_of_heat": 2.6}, {"branch": 2, "at": "q = (1/9, 0, 1/3)", "equivalent_wavevectors": 6, "frequency_cm-1": 22, "speed_km_per_s": 2.5, "lifetime_ps": 15, "percent_of_heat": 2.4}, {"branch": 3, "at": "q = (0, 0, 1/3)", "equivalent_wavevectors": 2, "frequency_cm-1": 21, "speed_km_per_s": 3.6, "lifetime_ps": 20, "percent_of_heat": 2.2}], "heat_capacity_weighted_anharmonic_linewidth_percent_of_frequency": 5.5, "that_linewidth_without_four_phonon_scattering_percent": 3.4, "cubic_forces_at_classical_thermal_displacements_percent_of_harmonic": 18, "four_phonon_percent_of_heat_carrying_phonons_scattering": 22, "tunnelling_percent_of_conductivity": 20}, "structure": {"cell": {"a": 5.756, "c": 19.718}, "sites": [["Rb", "6c", 0, 0, 0.1968], ["Cd", "3a", 0, 0, 0], ["Se", "6c", 0, 0, 0.3732], ["O", "18h", 0.1546, 0.8454, 0.5903]], "relaxed_in": "r²SCAN", "starting_structure": "a measured one from the Crystallography Open Database"}, "ground_state": {"method": "r²SCAN", "program": "dft", "energy_above_hull_meV_per_atom": 0, "magnetic_order": "none"}, "notes_on_the_results": {"notes": ["The conductivity would be 33% higher without four-phonon scattering, and unchanged in the relaxation-time approximation.", "Our own correction for the longest sound waves, which phono3py's mesh samples poorly, gives 10% of the conductivity.", "The grains' walls are taken to scatter every phonon. The conductivity in grains includes 0.27 W/(m K) of tunnelling, which was calculated again with the walls' scattering added to the modes' widths. The values by axis within one grain include tunnelling.", "Tunnelling isn't calculated again for the mean values without four-phonon scattering and with one isotope of each element, but is held at 0.27 W/(m K).", "By the fitted force constants, the lowest optical mode at Γ is 72 cm⁻¹, moving the atoms mostly perpendicular to c, with 66% of its kinetic energy on Rb and 19% on Cd; and the lowest mode of the waves that double the cell, at q = (0, 0, 3/2), is 39 cm⁻¹, moving the atoms mostly perpendicular to c, with 37% of its kinetic energy on Cd, 36% on Se and 23% on O. Under 40 cm⁻¹ the fit can be off by tens of cm⁻¹, and can hide a weak instability. A mode can be low because its atoms are heavy, so these shares needn't show which atom is held most loosely.", "At 300 K its phonons are strongly damped. Heat then also shifts their frequencies, which is left out, and can change the value by a third or more.", "A separate calculation of its harmonic spectrum, by frozen waves, found no imaginary mode at its own wavevectors."]}, "run_times": {"this_property": ["Drawing of randomly displaced supercells: 2 s on 4 vCPUs (AMD EPYC).", "r²SCAN single point, 54 runs: from 11 s (33 atoms, 6 k-points) to 32 s (44 atoms, 2×2×2 k-mesh) on 4 vCPUs (AMD EPYC), summing to 19 min.", "r²SCAN single point, 42 runs (55 atoms): from 8 s (6 k-points) to 22 s (2×2×2 k-mesh) on 16 vCPUs (AMD EPYC), summing to 7.6 min.", "r²SCAN DFPT permittivity and Born charges with their ground state (11 atoms, 4×4×4 k-mesh, further k-points of its own for the field's response): 11 s on 16 vCPUs (AMD EPYC).", "phono3py and FourPhonon, phonon Boltzmann transport with three-phonon scattering and randomly sampled four-phonon processes, after a fit of force constants to given forces (11 atoms, 729 three-phonon q-points): 5.2 min on 16 vCPUs (Intel Xeon).", "Together these used 4.7 vCPU-hours."]}}